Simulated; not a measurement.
{"material": "ZrPt₃ on 3C-SiC(110)", "family": "contacts to silicon carbide", "design": {"semiconductor": "3C-SiC", "face": "(110)", "contact": "ZrPt3"}, "name": "ZrPt₃ on 3C-SiC(110)", "semiconductor": "3C-SiC", "semiconductor_face": "(110)", "contact": "ZrPt3", "contact_structure": "relaxed from COD 1522858", "contact_space_group": "Pm-3m", "spin": "none, so any magnetic order is left out", "terminating_element": null, "segregated_element": null, "method": "Periodic cells of alternating semiconductor and contact, each with two interfaces and its own orientation of the contact, which takes the strain. The learned potential PET-MAD chose each cell's endings and arrangement. Our DFT code then relaxed all but the semiconductor's middle in r²SCAN (PAW, 480 eV). A barrier joins r²SCAN's Fermi level to the bulk's HSE06 band edges through the electrostatic potential in that middle, with spin–orbit coupling in the valence edge. It and the interface energy are means of the cell's two interfaces. The interface energy is against the bulk semiconductor and the strained contact, whose strain energy is the learned potential's, at the chemical potentials given, which are in the middle of any range that is left free, and against the pure element for any added atoms. That with no reservoir has each cell at the potentials that favour it least, of those that the two crystals allow. A relaxation has settled once its forces are under 0.12 eV/Å and the next step promises under 0.03 eV, or once they are under 0.35 eV/Å and two steps have gained under 0.03 eV.", "check_against_measurements": {"summary": "This method failed its comparison with measurements on such contacts. Against 8 published barriers of cleanly laid or reacted contacts on bare 6H-SiC, it was 0.39 eV off (root mean square), and 0.18 eV too high on average. Seven more, on oxygen-covered 3C-SiC, were 0.71 eV too low. Over all 15, the difference between two contacts was 0.51 eV off, which is worse than the 0.41 eV of predicting none, and had the right sign in only 12 of 23 pairs that differ by 0.2 eV or more. Most compounds, and interface energies, are unchecked. The calculated gaps are 0.11 to 0.14 eV under the measured ones in Hara's thesis (Kyoto University). So these values are this method's, and aren't known to be a real contact's.", "properties": {}}, "notes": ["with one cell, the barrier is that of the arrangement found, and another search could give a different one", "every interface is clean and at 0 K; the search lets the outer 3 to 4 Å of each crystal mix, which for a reactive metal can take up most or all of the contact, as that may be only 11 Å thick", "the search is short and can miss the lowest arrangement, and the barriers have no image lowering or band bending", "the k-mesh is shifted to leave out the zone's centre, so states at a band's very edge aren't sampled; a negative barrier means that the Fermi level lies in the band, and its size is rough", "VASP supplied the band edges' small steps from the k-mesh to the true extrema, and the spin–orbit shift"], "electron_barrier_eV": 0.75, "hole_barrier_eV": 1.47, "hse06_band_gap_eV": 2.22, "interface_energy_J_per_m2": 1.55, "interface_energy_with_no_reservoir_J_per_m2": 2.27, "values_are": "means over the cells", "cells_without_a_result": 0, "barrier_standard_error_eV": 0.36, "barrier_standard_error_is": "from the difference between a cell's two interfaces", "chemical_potentials_against_the_elements_eV": {"Si": -0.36, "C": -0.36, "Zr": -2.22, "Pt": -0.74}, "cells": [{"contact_face": "(110)", "contact_strains_percent": [-6.2, -6.2], "area_angstrom2": 40.2, "formula": "C32Pt27Si36Zr8", "electron_barrier_eV": 0.75, "hole_barrier_eV": 1.47, "interface_energy_J_per_m2": 1.55, "rough_electron_barriers_at_the_semiconductors_upper_and_lower_faces_from_the_field_in_its_middle_eV": [0.4, 1.11], "k_mesh": [6, 4, 1], "largest_force_eV_per_angstrom": 0.112, "relaxation_settled": true, "thickest_mixed_layer_angstrom": 0.0, "contact_atoms": 35, "contact_atoms_over_3.6_angstrom_from_the_semiconductors": 21, "structure_from_the_learned_potential": {"lattice_angstrom": [[3.079, 4.354, 0.0], [-6.157, 4.354, 0.0], [-3.225, 3.172, 32.72]], "species": ["Pt", "Pt", "Pt", "Pt", "Zr", "Pt", "Pt", "Zr", "Pt", "Pt", "Pt", "C", "Si", "Si", "C", "Si", "Si", "C", "Si", "Si", "C", "C", "Si", "C", "Si", "C", "Si", "C", "Si", "C", "Si", "C", "Si", "C", "Si", "C", "Si", "C", "Si", "C", "Si", "C", "Si", "C", "Si", "C", "Si", "C", "Si", "C", "Si", "C", "Si", "C", "Si", "C", "Si", "C", "Si", "C", "Si", "C", "Si", "C", "Si", "C", "Si", "C", "Si", "C", "Si", "C", "Si", "C", "Si", "C", "Si", "Si", "Si", "Pt", "Pt", "Pt", "Pt", "Pt", "Zr", "Pt", "Zr", "Pt", "Pt", "Pt", "Pt", "Zr", "Zr", "Pt", "Pt", "Pt", "Pt", "Pt", "Pt", "Zr", "Zr", "Pt", "Pt"], "cartesian_positions_angstrom": [[1.706, 2.137, -13.294], [-0.307, 6.622, -13.159], [3.45, 4.162, -12.779], [-1.801, 4.458, -13.274], [0.744, 4.354, -11.944], [-1.113, 2.395, -11.544], [-4.551, 6.041, -10.711], [-3.502, 3.656, -10.707], [-1.566, 5.537, -10.697], [2.489, 4.672, -9.926], [-0.022, 3.612, -9.14], [-3.118, 3.146, -8.505], [-1.62, 2.028, -8.515], [-4.495, 6.528, -8.45], [-3.038, 7.634, -8.389], [-1.578, 6.468, -8.5], [-3.083, 4.282, -6.998], [-4.602, 5.428, -6.934], [0.015, 0.01, -6.907], [0.001, 4.399, -6.933], [-1.516, 1.102, -6.877], [-1.583, 5.41, -6.928], [-1.551, 6.52, -5.394], [-3.09, 3.258, -5.395], [-4.603, 6.531, -5.396], [-3.074, 7.62, -5.37], [-1.541, 2.196, -5.378], [0.009, 3.269, -5.404], [-3.079, 4.354, -3.848], [-1.539, 5.442, -3.848], [-6.157, 4.354, -3.848], [-4.618, 5.442, -3.848], [0.0, 4.354, -3.848], [-1.539, 1.088, -3.848], [-1.539, 6.531, -2.309], [-3.079, 3.265, -2.309], [-4.618, 6.531, -2.309], [-3.079, 7.619, -2.309], [-1.539, 2.177, -2.309], [0.0, 3.265, -2.309], [-3.079, 4.354, -0.77], [-1.539, 5.442, -0.77], [-6.157, 4.354, -0.77], [-4.618, 5.442, -0.77], [0.0, 4.354, -0.77], [-1.539, 1.088, -0.77], [-1.539, 6.531, 0.77], [-3.079, 3.265, 0.77], [-4.618, 6.531, 0.77], [-3.079, 7.619, 0.77], [-1.539, 2.177, 0.77], [0.0, 3.265, 0.77], [-3.079, 4.354, 2.309], [-1.539, 5.442, 2.309], [-6.157, 4.354, 2.309], [-4.618, 5.442, 2.309], [0.0, 4.354, 2.309], [-1.539, 1.088, 2.309], [-1.539, 6.531, 3.848], [-3.079, 3.265, 3.848], [-4.618, 6.531, 3.848], [-3.079, 7.619, 3.848], [-1.539, 2.177, 3.848], [0.0, 3.265, 3.848], [-3.083, 4.378, 5.351], [-1.523, 5.426, 5.366], [-6.165, 4.332, 5.428], [-4.634, 5.416, 5.38], [0.016, 4.359, 5.388], [-1.536, 1.088, 5.418], [-1.502, 6.515, 6.875], [0.029, 3.259, 6.863], [-1.542, 2.239, 6.916], [-3.095, 3.323, 6.866], [1.506, 2.123, 6.928], [-3.085, 7.515, 6.916], [-3.068, 4.256, 8.507], [-0.102, 3.581, 8.718], [-2.814, 7.831, 8.76], [-1.294, 5.646, 9.05], [-4.999, 5.581, 9.12], [-1.72, 1.88, 9.25], [1.658, 3.726, 10.319], [-3.698, 3.483, 10.626], [-2.996, 6.099, 11.389], [-0.008, 5.329, 11.605], [-0.928, 2.699, 11.774], [-5.587, 4.765, 12.239], [1.372, 3.209, 13.055], [-3.254, 3.154, 13.326], [-1.753, 5.286, 13.564], [-2.622, 7.615, 14.657], [0.655, 5.293, 14.851], [-4.172, 5.415, 14.719], [-0.822, 3.018, 14.794], [-3.353, 3.225, 16.223], [-0.122, 0.913, 16.45], [-1.845, 5.408, 16.347], [1.412, 3.074, 16.493], [-3.992, 5.283, 18.366], [-1.054, 3.192, 17.76], [-2.434, 7.513, 17.974], [0.548, 5.387, 17.778]]}, "structure_relaxed_in_r2scan": {"lattice_angstrom": [[3.079, 4.354, 0.0], [-6.157, 4.354, 0.0], [-3.177, 3.199, 32.702]], "species": ["Pt", "Pt", "Pt", "Pt", "Zr", "Pt", "Pt", "Zr", "Pt", "Pt", "Pt", "C", "Si", "Si", "C", "Si", "Si", "C", "Si", "Si", "C", "C", "Si", "C", "Si", "C", "Si", "C", "Si", "C", "Si", "C", "Si", "C", "Si", "C", "Si", "C", "Si", "C", "Si", "C", "Si", "C", "Si", "C", "Si", "C", "Si", "C", "Si", "C", "Si", "C", "Si", "C", "Si", "C", "Si", "C", "Si", "C", "Si", "C", "Si", "C", "Si", "C", "Si", "C", "Si", "C", "Si", "C", "Si", "C", "Si", "Si", "Si", "Pt", "Pt", "Pt", "Pt", "Pt", "Zr", "Pt", "Zr", "Pt", "Pt", "Pt", "Pt", "Zr", "Zr", "Pt", "Pt", "Pt", "Pt", "Pt", "Pt", "Zr", "Zr", "Pt", "Pt"], "cartesian_positions_angstrom": [[1.616, 2.115, -13.283], [-0.334, 6.622, -13.147], [3.418, 4.106, -12.771], [-1.829, 4.453, -13.279], [0.762, 4.375, -11.929], [-1.16, 2.46, -11.493], [-4.448, 6.064, -10.703], [-3.57, 3.626, -10.673], [-1.599, 5.498, -10.689], [2.556, 4.688, -9.946], [0.01, 3.593, -9.146], [-3.116, 3.151, -8.485], [-1.61, 2.052, -8.522], [-4.481, 6.527, -8.43], [-3.034, 7.645, -8.377], [-1.58, 6.472, -8.49], [-3.082, 4.287, -6.983], [-4.599, 5.43, -6.928], [0.016, 0.018, -6.899], [0.004, 4.389, -6.934], [-1.517, 1.1, -6.89], [-1.576, 5.408, -6.928], [-1.549, 6.524, -5.393], [-3.088, 3.256, -5.39], [-4.603, 6.534, -5.391], [-3.072, 7.623, -5.368], [-1.539, 2.193, -5.38], [0.008, 3.269, -5.403], [-3.079, 4.354, -3.848], [-1.539, 5.442, -3.848], [-6.157, 4.354, -3.848], [-4.618, 5.442, -3.848], [0.0, 4.354, -3.848], [-1.539, 1.088, -3.848], [-1.539, 6.531, -2.309], [-3.079, 3.265, -2.309], [-4.618, 6.531, -2.309], [-3.079, 7.619, -2.309], [-1.539, 2.177, -2.309], [0.0, 3.265, -2.309], [-3.079, 4.354, -0.77], [-1.539, 5.442, -0.77], [-6.157, 4.354, -0.77], [-4.618, 5.442, -0.77], [0.0, 4.354, -0.77], [-1.539, 1.088, -0.77], [-1.539, 6.531, 0.77], [-3.079, 3.265, 0.77], [-4.618, 6.531, 0.77], [-3.079, 7.619, 0.77], [-1.539, 2.177, 0.77], [0.0, 3.265, 0.77], [-3.079, 4.354, 2.309], [-1.539, 5.442, 2.309], [-6.157, 4.354, 2.309], [-4.618, 5.442, 2.309], [0.0, 4.354, 2.309], [-1.539, 1.088, 2.309], [-1.539, 6.531, 3.848], [-3.079, 3.265, 3.848], [-4.618, 6.531, 3.848], [-3.079, 7.619, 3.848], [-1.539, 2.177, 3.848], [0.0, 3.265, 3.848], [-3.082, 4.372, 5.35], [-1.523, 5.422, 5.364], [-6.163, 4.329, 5.422], [-4.629, 5.412, 5.38], [0.018, 4.357, 5.378], [-1.535, 1.082, 5.418], [-1.507, 6.499, 6.876], [0.038, 3.246, 6.85], [-1.533, 2.242, 6.906], [-3.096, 3.308, 6.868], [1.515, 2.117, 6.92], [-3.079, 7.512, 6.916], [-3.065, 4.237, 8.513], [-0.104, 3.607, 8.686], [-2.83, 7.85, 8.758], [-1.324, 5.648, 9.071], [-4.966, 5.583, 9.135], [-1.719, 1.897, 9.252], [1.628, 3.767, 10.311], [-3.655, 3.46, 10.642], [-3.021, 6.152, 11.433], [-0.026, 5.346, 11.646], [-0.939, 2.705, 11.796], [-5.62, 4.723, 12.195], [1.343, 3.261, 13.068], [-3.263, 3.181, 13.331], [-1.775, 5.309, 13.581], [-2.624, 7.653, 14.666], [0.632, 5.328, 14.866], [-4.206, 5.478, 14.702], [-0.835, 3.052, 14.804], [-3.369, 3.261, 16.193], [-0.135, 0.944, 16.45], [-1.846, 5.439, 16.349], [1.392, 3.11, 16.508], [-4.014, 5.33, 18.362], [-1.063, 3.216, 17.74], [-2.429, 7.546, 17.952], [0.533, 5.417, 17.806]]}}], "notes_on_the_results": {"notes": ["the search could add or remove atoms at the chemical potentials given, as if from a reservoir, and the interface energy includes what that gained; had the two crystals been their only source, with pure elements left over, the same cells would give 2.27 J/m², or less if those elements reacted in turn"]}, "run_times": ["structure search with the learned potential PET-MAD (103 atoms): 506 s on 16 vCPUs (AMD EPYC).", "r²SCAN relaxation in our DFT code (103 atoms): 147 s on 16 vCPUs (Intel Xeon).", "r²SCAN single point in our DFT code (103 atoms): 383 s on 16 vCPUs (Intel Xeon)."]}